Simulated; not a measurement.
{"formula": "YNiIr2B", "space_group": "P4/mmm", "property": "plasma frequency and Fermi velocity", "method": {"name": "r²SCAN", "program": "The DFT code and BoltzTraP2 26.3.1", "known_error": "In our tests on 28 metals, its plasma frequencies missed the measured ones by 13% in the median and were mostly too high, most of all in the magnets Fe and FeSn, at 1.7 and 2.6 times the measured."}, "notes": ["BoltzTraP2 interpolated the bands from 648 irreducible k-points. The sums over the Fermi surface are at 300 K, without spin–orbit coupling. The plasma frequency is Drude's, unscreened. All electrons are taken to have one mean free path λ, which isn't calculated. Correlations that make electrons heavier are left out."], "structure": {"cell": {"a": 4.177, "c": 4.06}, "sites": [["Y", "1a", 0, 0, 0], ["Ni", "1c", 0.5, 0.5, 0], ["Ir", "2e", 0, 0.5, 0.5], ["B", "1d", 0.5, 0.5, 0.5]], "relaxed_in": "r²SCAN", "starting_structure": "a calculated one from the Alexandria database"}, "values": {"plasma_frequency_eV": 2.25, "rms_fermi_velocity_1e5_m_per_s": 4.01, "resistivity_times_mean_free_path_1e-16_ohm_m2": 46.5, "lowest_plasma_frequency_eV": 2.13, "highest_plasma_frequency_eV": 2.3, "resistivity_times_mean_free_path_along_best_axis_1e-16_ohm_m2": 37.7, "resistivity_times_mean_free_path_along_worst_axis_1e-16_ohm_m2": 52.7}, "ground_state": {"method": "r²SCAN", "program": "dft", "energy_above_hull_meV_per_atom": 51, "magnetic_order": "none"}, "notes_on_the_results": {"notes": ["The plasma frequency is 2.30 eV in the ab plane and 2.13 along c, with a root mean square of 2.25. On their own k-mesh, these sums have 0.17 states per eV and atom at the Fermi level.", "The resistivity times λ is 52.7 × 10⁻¹⁶ Ω m² in the ab plane and 37.7 along c, with a harmonic mean of 46.5."]}, "run_times": {"this_property": ["r²SCAN single point with band energies, 4 runs (5 atoms, 588 k-points): from 7 s (bands at 112 k-points) to 14 s (bands at 320 k-points) on 4 vCPUs (AMD EPYC), summing to 44 s.", "r²SCAN single point with band energies (5 atoms, 588 k-points, bands at 648 k-points): 8 s on 16 vCPUs (AMD EPYC).", "BoltzTraP2, band interpolation and Boltzmann transport, 3 runs (5 atoms): from 5 s (3 bands, 112 irreducible k-points) to 8 s (5 bands, 648 irreducible k-points) on 4 vCPUs (AMD EPYC), summing to 19 s.", "Together these used 6.3 vCPU-minutes."]}}